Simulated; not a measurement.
{"formula": "Sr3Si4P6", "space_group": "P2_1/m", "property": "relaxed structure and formation energy", "method": {"name": "r²SCAN", "program": "dft", "known_error": "On compounds other than oxides and halides in our tests, it missed measured formation enthalpies by 0.06 eV per atom and volumes by 1.6% on average. Its competing phases and elements may have used any of our builds. Put on one zero, their energies agreed within 0.13 meV per atom in nine of ten, but about one magnetic run in fifty ended in another state."}, "notes": ["A learned potential took the relaxation's first steps, and DFT finished it. No distortion of lower symmetry was looked for, except any that an order of spins or orbitals brings, so the crystal may be unstable against one.", "The hull is built from a list of measured and predicted phases of these elements, in the same method. Most of those were relaxed by a learned potential and then loosely by DFT, which in a few left the potential's cell as it was.", "A label such as Sr1 counts that element's sites, in the structure's order.", "The formation energy is relative to fcc Sr (ferromagnetic in r²SCAN, unlike the real metal; the moments lower that metal by about 8 meV per Sr atom), diamond Si and black P (measured enthalpies usually start from red P or else from white P, which lies higher).", "Our list of phases has no other structure of this formula, so none was compared."], "values": {"formation_energy_eV_per_atom": -0.776, "energy_above_hull_meV_per_atom": 3, "cohesive_energy_eV_per_atom": 4.19, "band_gap_eV": 0.8, "gap_is_direct": true, "least_direct_gap_eV": 0.8, "density_g_per_cm3": 3.17, "volume_Å3_per_atom": 22.62, "magnetic_order": "none", "dimensions_of_bonding": 3, "is_polar": false, "nearest_neighbours_Å": {"Si–P": 2.23, "Sr–P": 3.01}, "neighbours": {"Sr1": "8 P (4 at 3.18, 2 at 3.33 and 2 at 3.34 Å) [SrP₈ cube]", "Sr2": "8 P (6 at 3.10 to 3.17 and 2 at 3.70 Å), 2 Si at 3.64 Å and 2 Sr at 3.70 and 3.73 Å", "Sr3": "8 P (6 at 3.01 to 3.18 and 2 at 3.68 Å), 1 Si at 3.69 Å and 2 Sr at 3.70 and 3.73 Å", "Si1 and Si2": "4 P at 2.25 to 2.30 Å [SiP₄ tetrahedron]", "Si3": "2 P at 2.23 and 2.24 Å and 2 Si at 2.33 and 2.49 Å", "P1 and P2": "2 Si at 2.26 to 2.30 Å (107 to 111° apart) and 4 Sr (2 at 3.01 to 3.14 and 2 at 3.68 to 3.70 Å)", "P3 and P4": "2 Si at 2.23 to 2.25 Å (93° apart) and 4 Sr at 3.16 to 3.34 Å"}, "shortest_distances_of_other_pairs_Å": {"Sr–Sr": 3.61}, "lowest_mixture_of_other_formulas": [{"formula": "SrSiP2", "space_group": "C2/c", "share_of_atoms": 0.923, "formation_energy_eV_per_atom": -0.843, "structure_is_from": "Alexandria"}, {"formula": "Si", "share_of_atoms": 0.077}], "energy_above_that_mixture_meV_per_atom": 3}, "structure": {"cell": {"a": 7.423, "b": 7.205, "c": 11.153, "beta": 99.62}, "sites": [["Sr", "2e", 0.0025, 0.25, 0.0119], ["Sr", "2e", 0.4143, 0.25, 0.6546], ["Sr", "2e", 0.9087, 0.25, 0.6413], ["Si", "2e", 0.3217, 0.25, 0.3054], ["Si", "2e", 0.8312, 0.25, 0.3061], ["Si", "4f", 0.4765, 0.5773, 0.9067], ["P", "2e", 0.1083, 0.25, 0.428], ["P", "2e", 0.6049, 0.25, 0.4237], ["P", "4f", 0.1957, 0.0011, 0.8151], ["P", "4f", 0.2879, 0.5009, 0.1842]], "relaxed_in": "r²SCAN", "before_relaxation": {"source": "a guess, made by putting other elements into another crystal's structure, and relaxing or resizing it with learned potentials", "space_group": "P2_1/m", "cell": {"a": 7.464, "b": 7.256, "c": 11.06, "beta": 99.78}, "sites": [["Sr", "2e", 0.0016, 0.25, 0.0097], ["Sr", "2e", 0.4147, 0.25, 0.6542], ["Sr", "2e", 0.9091, 0.25, 0.6425], ["Si", "2e", 0.3215, 0.25, 0.3062], ["Si", "2e", 0.8317, 0.25, 0.3063], ["Si", "4f", 0.4767, 0.5796, 0.907], ["P", "2e", 0.1082, 0.25, 0.4289], ["P", "2e", 0.6056, 0.25, 0.4244], ["P", "4f", 0.1955, 0.0006, 0.8149], ["P", "4f", 0.2878, 0.5, 0.1847]]}}, "notes_on_the_results": {"notes": ["Through its 8 P, Sr1 shares faces with 3 Sr, edges with 4 Sr and 2 Si, and corners with 4 Sr and 12 Si. Through its 8 P, Sr2 shares faces with 2 Sr, edges with 6 Sr and 7 Si, and corners with 6 Sr and 2 Si. Through its 8 P, Sr3 shares faces with 3 Sr, edges with 6 Sr and 5 Si, and corners with 2 Sr and 6 Si. Through their 4 P, Si1 and Si2 each share edges with 6 Sr, and corners with 4 Sr and 4 Si (Si–P–Si 93 to 111°). Through its 2 P, Si3 shares an edge with 1 Sr, and corners with 6 Sr and 2 Si (Si–P–Si 93°).", "The relaxed crystal is itself among the listed phases, one built by analogy with a form of Ba₃Si₄P₆.", "No moments survive from a start with parallel spins.", "The band gap is direct, at the zone-boundary point k = (0, 0, 0.5). Here k is in the reciprocal axes of the conventional cell.", "At its size, the gap in r²SCAN is typically 20 to 40% too narrow, by our tests, and can be under half the real one."]}, "run_times": {"relaxation_and_ground_state": ["The learned potential PET-MAD, first guess at the structure, which DFT may not use (26 atoms): 10 s on 4 vCPUs (Intel Xeon).", "r²SCAN single point, 2 runs (26 atoms): 8 s (18 k-points, spin-polarised) and 10 s (75 k-points) on 16 vCPUs (AMD EPYC).", "r²SCAN relaxation (26 atoms, 36 k-points, 7 steps): 15 s on 16 vCPUs (AMD EPYC).", "r²SCAN single point with band energies, 2 runs (26 atoms, 48 k-points): 16 s (bands at 42 k-points) and 20 s (bands at 68 k-points) on 16 vCPUs (AMD EPYC).", "Together these used 19 vCPU-minutes."]}}